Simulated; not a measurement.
{"formula": "V2Fe2Co", "space_group": "Cmcm", "property": "Bader charges", "method": {"name": "r²SCAN, with Bader's analysis of the density", "program": "our DFT code", "known_error": "In our tests on over 100 crystals, our DFT code's and VASP's mean charges of an element differed by 0.01 e in the median, and by about 0.3 e at most, in perchlorates, where our DFT code's match a calculation with all the electrons."}, "notes": ["Sites are numbered by element in the order of the structure's list, and are given only where an element's atoms differ by 0.05 e or more.", "A Bader charge is not an oxidation state: in a salt it's usually smaller, and in an alloy it also counts how the atoms share the space.", "Our own script averages the atoms' charges, and gives any maximum of the density on a bond between two like atoms of a non-metal or metalloid to those atoms.", "Electrons between the atoms, as in an electride, count as an atom's unless the density has a maximum there.", "The remaining notes are on the crystal's structure and ground state.", "r²SCAN puts the magnetic metals Cr, Fe and Co too low in energy beside many of their compounds, so one that has been made can seem unstable, most of all where that element is among its competing phases.", "r²SCAN can give a metal moments that are too large, or that the real one lacks, and can choose the wrong order."], "values": {"mean_charges_e": {"V": 0.86, "Fe": -0.49, "Co": -0.76}, "charges_of_unlike_sites_e": {"Fe1": -0.17, "Fe2": -0.8}, "mean_basin_volumes_Å3": {"V": 10.2, "Fe": 13.1, "Co": 13.6}}, "structure": {"cell": {"a": 2.904, "b": 20.377, "c": 4.076}, "sites": [["V", "4c", 0, 0.0497, 0.25], ["V", "4c", 0, 0.8478, 0.25], ["Fe", "4c", 0, 0.2491, 0.25], ["Fe", "4c", 0, 0.4478, 0.25], ["Co", "4c", 0, 0.6507, 0.25]], "relaxed_in": "r²SCAN", "starting_structure": "a calculated one from the Alexandria database"}, "ground_state": {"method": "r²SCAN", "program": "our DFT code", "energy_above_hull_meV_per_atom": 103, "magnetic_order": "ferrimagnetic"}, "run_times": {"this_property": ["Our DFT code, r²SCAN single point with Bader charges (10 atoms, 800 k-points, spin-polarised): 75 s on 16 vCPUs (Intel Xeon)."]}}